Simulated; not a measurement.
{"formula": "SnGeO3", "space_group": "P2_1/c", "property": "one free layer's structure and bands, and the energy to peel it off the crystal", "method": {"name": "r²SCAN+rVV10, with HSE06 for the gap that is marked so", "program": "dft", "known_error": "In our tests its exfoliation energies lay within the wide scatter of measurements for three crystals and 35% under the one measurement for a fourth, the gaps of 11 monolayers were on average a fifth narrower than tunnelling spectra give on a substrate (which itself narrows them), and the ionisation energies of three dichalcogenides were within 0.15 eV of the usual values on a substrate, so that with the narrow gaps their affinities came out 0.4 to 0.6 eV too large, while wide-gap BN's ionisation energy was 1.5 eV too small. Those tests were all without HSE06."}, "notes": ["The layer's other figures leave out spin–orbit coupling.", "The layer was relaxed with about 14 Å of vacuum between its images, keeping its symmetry, and wasn't tested for distortions or unstable vibrations. Its cell is converged to about 0.3% by its stress, with any steps made between relaxations in fixed cells.", "The space group and the ground state are the bulk crystal's, as are the sizes of the errors in the later notes, though their warnings about the method hold for the layer too.", "The remaining notes are on the crystal's structure and ground state.", "The gap in r²SCAN+rVV10 is typically 20 to 30% too narrow, by our tests."], "caution": "Some of these results are doubtful; see the notes after them.", "values": {"exfoliation_energy_meV_per_Å2": 11.5, "exfoliation_energy_meV_per_atom": 30, "exfoliation_energy_from_a_better_stacking_meV_per_Å2": 14.8, "layer_band_gap_eV": 2.8, "layer_gap_is_direct": true, "layer_valence_top_at": "Γ", "layer_conduction_bottom_at": "Γ", "layer_band_gap_hse06_eV": 3.4, "layer_band_gap_with_spin_orbit_eV": 2.78, "layer_ionisation_energy_eV": 6.15, "layer_electron_affinity_eV": 3.35, "layer_magnetic_order": "none", "layer_thickness_between_outermost_nuclei_Å": 5.69, "layer_strain_when_freed_percent": {"least": -0.1, "greatest": 2.0}, "layer_spacing_in_the_crystal_Å": 6.66, "shortest_contact_between_layers_Å": 3.56}, "structure": {"free_layer": {"layer_group_in_its_standard_setting": "p2_1/b11", "cell": {"a": 5.793, "b": 9.266, "gamma": 90.0}, "columns": ["element", "x", "y", "height_Å"], "atoms": [["Sn", 0.2478, 0.4259, -0.887], ["Sn", 0.7478, 0.0741, -0.887], ["Sn", 0.2522, 0.9259, 0.887], ["Sn", 0.7522, 0.5741, 0.887], ["Ge", 0.4369, 0.7609, -1.856], ["Ge", 0.9369, 0.7391, -1.856], ["Ge", 0.0631, 0.2609, 1.856], ["Ge", 0.5631, 0.2391, 1.856], ["O", 0.1875, 0.7427, -2.846], ["O", 0.6875, 0.7573, -2.846], ["O", 0.4327, 0.9255, -0.997], ["O", 0.9327, 0.5745, -0.997], ["O", 0.4376, 0.6229, -0.644], ["O", 0.9376, 0.8771, -0.644], ["O", 0.0624, 0.1229, 0.644], ["O", 0.5624, 0.3771, 0.644], ["O", 0.0673, 0.4255, 0.997], ["O", 0.5673, 0.0745, 0.997], ["O", 0.3125, 0.2427, 2.846], ["O", 0.8125, 0.2573, 2.846]], "relaxed_in": "r²SCAN+rVV10"}, "bulk_crystal": {"cell": {"a": 6.874, "b": 9.084, "c": 5.8, "beta": 104.42}, "sites": [["Sn", "4e", 0.1307, 0.0793, 0.2857], ["Ge", "4e", 0.2852, 0.7367, 0.5172], ["O", "4e", 0.1024, 0.6236, 0.9642], ["O", "4e", 0.1573, 0.5687, 0.4745], ["O", "4e", 0.435, 0.7427, 0.8121]], "relaxed_in": "r²SCAN+rVV10", "starting_structure": "a calculated one from the Alexandria database"}}, "ground_state": {"method": "r²SCAN+rVV10", "program": "dft", "energy_above_hull_meV_per_atom": 128, "magnetic_order": "none"}, "notes_on_the_results": {"notes": ["By an estimate from runs of rigid layers, the crystal would gain 3.3 meV/Å² by sliding its layers to another stacking.", "Where the edges lie is less sure than the gap, since other valleys may come close.", "In HSE06, by the DFT code, at the same positions and without spin–orbit coupling, the layer's gap is 3.40 eV, direct or nearly so. The crystal's gap in HSE06 is 2.86 eV.", "In the DFT code's r²SCAN+rVV10, the layer's gap is 2.78 eV with spin–orbit coupling and 2.79 eV without.", "The shortest contact between the crystal's layers is Sn–O, which may be partly a chemical bond, unlike those in the van der Waals crystals of our tests.", "The remaining notes are on the crystal's structure and ground state.", "Another structure of this formula, one from OQMD in space group R-3, lies 106 meV per atom below the crystal."]}, "run_times": {"this_property": ["r²SCAN+rVV10 single point, 7 runs (20 atoms): from 16 s (48 k-points) to 28 s (8 k-points, cell with vacuum) on 4 vCPUs (AMD EPYC), summing to 2.4 min.", "r²SCAN+rVV10 single point, 60 runs (20 atoms, 48 k-points): 7 to 16 s each on 16 vCPUs (AMD EPYC), summing to 11 min.", "r²SCAN+rVV10 relaxation in a fixed cell, 4 runs (20 atoms, 12 k-points, cell with vacuum, 5 steps): 12 to 17 s each on 16 vCPUs (AMD EPYC), summing to 58 s.", "r²SCAN+rVV10 single point with band energies, 4 runs (20 atoms, 12 k-points, cell with vacuum): from 11 s (bands at 10 k-points) to 20 s (bands at 50 k-points) on 16 vCPUs (AMD EPYC), summing to 65 s.", "HSE06 single point with band energies (20 atoms, 6 k-points, bands at 1 k-point, cell with vacuum): 22 s on 32 vCPUs (AMD EPYC).", "HSE06 single point with band energies (20 atoms, 36 k-points, bands at 1 k-point): 33 s on 16 vCPUs (AMD EPYC).", "r²SCAN+rVV10+SOC single point with band energies (20 atoms, 8 k-points, bands at 12 k-points, cell with vacuum): 75 s on 16 vCPUs (AMD EPYC).", "Together these used 4.4 vCPU-hours."]}}